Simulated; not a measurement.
{"formula": "HfZrCu2Ga2", "space_group": "P-6m2", "property": "Bader charges", "method": {"name": "r²SCAN, with Bader's analysis of the density", "program": "our DFT code", "known_error": "In our tests on over 100 crystals, our DFT code's and VASP's mean charges of an element differed by 0.01 e in the median, and by about 0.3 e at most, in perchlorates, where our DFT code's match a calculation with all the electrons."}, "notes": ["A Bader charge is not an oxidation state: in a salt it's usually smaller, and in an alloy it also counts how the atoms share the space.", "Our own script averages the atoms' charges, and gives any maximum of the density on a bond between two like atoms of a non-metal or metalloid to those atoms.", "Electrons between the atoms, as in an electride, count as an atom's unless the density has a maximum there.", "The values leave out spin–orbit coupling."], "structure": {"cell": {"a": 4.144, "c": 6.572}, "sites": [["Hf", "1a", 0, 0, 0], ["Zr", "1b", 0, 0, 0.5], ["Cu", "2h", "1/3", "2/3", 0.202], ["Ga", "2i", "2/3", "1/3", 0.2689]], "relaxed_in": "r²SCAN", "starting_structure": "a calculated one, made by putting other elements into a structure from the Materials Project or the Crystallography Open Database and relaxing it with the learned potential PET-OMat"}, "values": {"mean_charges_e": {"Hf": 1.6, "Zr": 1.5, "Cu": -0.85, "Ga": -0.7}, "mean_basin_volumes_Å3": {"Hf": 14.1, "Zr": 15.2, "Cu": 16.2, "Ga": 18.1}}, "ground_state": {"method": "r²SCAN", "program": "our DFT code", "energy_above_hull_meV_per_atom": 0, "magnetic_order": "none"}, "run_times": {"this_property": ["Our DFT code, r²SCAN single point with Bader charges (6 atoms, 1,152 k-points): 29 s on 4 vCPUs (AMD EPYC)."]}}